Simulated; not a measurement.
{"formula": "Zr5Ga", "space_group": "Cmmm", "property": "surface energy and work function", "of": {"face": "(0 1 0)", "termination": "2 Zr, with ZrGa at 2.18 Å beneath it as cut"}, "method": {"name": "r²SCAN on a slab", "program": "dft", "known_error": "In our r²SCAN tests, work functions were 0.2 eV too low on average and up to 0.7 (37 faces of 16 crystals), and five elements' mean surface energies within 21% of measurement; compounds' are untested."}, "notes": ["The surface stress is rough: in our test on one face of a metal, it went from 0.8 to 1.9 N/m with the mesh and the thickness.", "The cut breaks 41.7 Zr–Zr (3.23 to 3.24 Å) bonds per nm², for the two new faces together.", "The slab is bare and stoichiometric. A learned potential (PET-OMat) chose its cut and starting positions, from which r²SCAN relaxed it. A reconstruction may have been missed, and no other thickness was tried."], "structure": {"cell": {"a": 4.389, "b": 13.462, "c": 4.371}, "sites": [["Zr", "2a", 0, 0, 0], ["Zr", "4i", 0, 0.3379, 0], ["Zr", "4j", 0, 0.1613, 0.5], ["Ga", "2c", 0.5, 0, 0.5]], "relaxed_in": "r²SCAN", "starting_structure": "a calculated one from the Alexandria database", "slab": {"atoms": 12, "thickness_A": 13.5, "surface_cell": {"a": 4.37, "b": 4.39, "gamma": 90.0}}}, "values": {"surface_energy_J_per_m2": 1.72, "work_function_eV": 4.01, "tensile_surface_stress_averaged_over_directions_N_per_m": 2.5, "outer_atoms_move_out_from_slab_middle_A": {"Zr": -0.1}}, "ground_state": {"method": "r²SCAN", "program": "dft", "energy_above_hull_meV_per_atom": 70, "magnetic_order": "none"}, "run_times": {"this_property": ["The learned potential PET-OMat, first guess at the structure, which DFT may not use (6 atoms): 7 s on 4 vCPUs (AMD EPYC).", "The learned potential PET-OMat, screening and relaxations of candidate slabs, 3 runs (at most 112 atoms): from 28 s (1 face) to 3.3 min (13 faces) on 16 vCPUs, summing to 4.3 min.", "r²SCAN relaxation in a fixed cell, 5 runs (cell with vacuum): from 12 s (12 atoms, 81 k-points, 4 steps) to 4.2 min (48 atoms, 27 k-points, 6 steps) on 16 vCPUs, summing to 7.9 min.", "r²SCAN single point, 9 runs: from 8 s (6 atoms, 1,560 k-points) to 3.2 min (48 atoms, 52 k-points, cell with vacuum) on 16 vCPUs, summing to 8.2 min.", "Together these used 5.5 vCPU-hours.", "These runs were for 5 cuts of its faces together."]}}